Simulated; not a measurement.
{"formula": "CsTmZnTe3", "space_group": "Cmcm", "property": "relaxed structure and ground state", "method": {"name": "PBEsol", "program": "our DFT code", "in_general": "The crystal is relaxed with density functional theory in our DFT code, a plane-wave PAW code, using PBEsol, a GGA functional, with spin. DFT starts from a learned potential's guess (PET-MAD or PET-OMat) where that lies near the starting structure, and from the starting structure too where the guess goes far. A few collinear magnetic orders are tried wherever a moment survives, and the relaxation keeps the starting symmetry unless such an order lowers it. All this is at 0 K, for perfectly ordered crystals, without zero-point energy, spin–orbit coupling, a Hubbard U or long-range dispersion forces.", "caveats": ["Holding 4f in the core can leave false steps in formation energy against La and Lu, which keep it in the valence. We haven't measured them in PBEsol. A frozen 4f shell overstates the lanthanides' contraction. In our r²SCAN tests against measured cells, insulators' volumes were typically 2% too large with Pr or Nd and 1 to 2% too small with Dy to Tm, against 0.5% too large with Y, La or Lu.", "Spin–orbit coupling, which is left out, may narrow this gap. In our tests on 257 tellurides, pooled over methods from PBE and r²SCAN to hybrids and G₀W₀, it took 0.2 eV off the gap in the median, and up to 0.6.", "Our PAW files hold the 4f electrons of Tm in the core, as those of a trivalent ion, so its 4f moments and levels are left out unless a method treats that shell by name."]}, "notes": ["Tm is calculated as trivalent, with its 4f electrons held in the core, so their moment and levels are left out. Its PAW file is pslibrary's, regenerated by Quantum ESPRESSO 7.5's atomic code with an added f projector that was set by agreement with VASP.", "Holding 4f in the core can leave false steps in formation energy against La and Lu, which keep it in the valence. We haven't measured them in PBEsol. A frozen 4f shell overstates the lanthanides' contraction. In our r²SCAN tests against measured cells, insulators' volumes were typically 2% too large with Pr or Nd and 1 to 2% too small with Dy to Tm, against 0.5% too large with Y, La or Lu."], "values": {"volume_Å3_per_atom": 34.36, "density_g_per_cm3": 6.04, "formation_energy_eV_per_atom": -1.067, "band_gap_eV": 1.26, "least_direct_gap_eV": 1.26, "magnetic_order_without_4f_moments": "none"}, "structure": {"cell": {"a": 4.312, "b": 16.784, "c": 11.394}, "sites": [["Cs", "4c", 0, 0.2523, 0.25], ["Tm", "4a", 0, 0, 0], ["Zn", "4c", 0, 0.5367, 0.25], ["Te", "4c", 0, 0.939, 0.25], ["Te", "8f", 0, 0.3796, 0.5555]], "relaxed_in": "PBEsol", "starting_structure": "a measured one from the Crystallography Open Database", "before_relaxation": {"space_group": "Cmcm", "cell": {"a": 4.347, "b": 16.712, "c": 11.516}, "sites": [["Cs", "4c", 0, 0.2551, 0.25], ["Tm", "4a", 0, 0, 0], ["Zn", "4c", 0, 0.5396, 0.25], ["Te", "4c", 0, 0.9411, 0.25], ["Te", "8f", 0, 0.3784, 0.5545]]}}, "measured": ["Measured at 153 K: a = 4.347 Å, b = 16.712 Å and c = 11.516 Å (Yao et al., Inorganic Chemistry, 2004; COD 4312037). The relaxed volume is 1.4% smaller. In the measured cell, the relaxed fractional coordinates put every atom within 0.05 Å of its measured place."], "notes_on_the_results": {"notes": ["Relaxed CsTmZnTe₃: space group Cmcm, 12 atoms in the primitive cell, 34.36 Å³ per atom, 6.04 g/cm³", "Neighbours: Cs has 8 Te (6 at 3.80 and 2 at 4.08 Å). Tm has 6 Te (4 at 3.02 and 2 at 3.03 Å) [TmTe₆ octahedron]. Zn has 4 Te (2 at 2.62 and 2 at 2.71 Å) [ZnTe₄ tetrahedron, angles 105 to 115°]. Te1 has 2 Zn at 2.71 Å (105° apart), 2 Tm at 3.03 Å and 2 Cs at 3.80 Å. Te2 has 1 Zn at 2.62 Å, 2 Tm at 3.02 Å and 3 Cs (2 at 3.80 and 1 at 4.08 Å). The shortest Tm–Zn distance is 3.63 Å.", "Formation energy: −1.067 eV per atom, from bcc Cs (space group Im-3m), hcp Tm (space group P6_3/mmc), hcp Zn (space group P6_3/mmc) and trigonal Te (space group P3_121).", "Magnetism: no moments survive from a start with parallel spins. Tm's 4f moment is left out, since its 4f electrons are held in the core.", "Band gap (PBEsol): 1.26 eV, direct, at Γ. Spin–orbit coupling, which is left out, may narrow this gap. In our tests on 257 tellurides, pooled over methods from PBE and r²SCAN to hybrids and G₀W₀, it took 0.2 eV off the gap in the median, and up to 0.6."]}, "run_times": {"this_calculation": ["Our DFT code, PBEsol single point, 2 runs (12 atoms): 18 s (120 k-points) and 29 s (24 k-points, spin-polarised) on 4 vCPUs (Intel Xeon).", "Our DFT code, PBEsol relaxation (12 atoms, 24 k-points, 12 steps): 1.7 min on 4 vCPUs (Intel Xeon).", "Our DFT code, PBEsol single point with band energies, 2 runs (12 atoms, 24 k-points): 10 s (bands at 8 k-points) and 27 s (bands at 49 k-points) on 4 vCPUs (Intel Xeon).", "Together these used 13 vCPU-minutes."]}}